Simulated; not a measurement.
{"property": "capture of carriers at a defect's level", "host": "silicon", "formula": "Si", "space_group": "Fd-3m", "defect": "Al on a site of Si next to Ga on a site of Si", "symbol": "Al_Si–Ga_Si", "level": "(-1/-2)", "series": ["Capture at the levels of Al_Si–Ga_Si in silicon", "Capture at the (-1/-2) level of Al_Si in silicon, alone and with a neighbouring defect", "Capture at the (-1/-2) level of Ga_Si in silicon, alone and with a neighbouring defect"], "method": "Every value is calculated by DFT, and not measured, in our plane-wave PAW DFT code. Each is under its method's name: the screened hybrid HSE06; DD-r²SCAN, which is r²SCAN with a share of 1/ε∞ = 0.089 of unscreened exact exchange; the middle-range hybrid HISS; or plain r²SCAN, whose gap is too narrow. The cell has 216 sites, on r²SCAN's lattice, with a shifted 2×2×2 k-mesh and smooth cutoffs centred on 300 eV (HSE06 and HISS) and 360 eV (DD-r²SCAN and r²SCAN). Each charge's start came from a search of many sites, shapes and spins in r²SCAN and HSE06, on an earlier build. HSE06 relaxed those starts. To find two states that a downhill path joins, one charge's structure is then given the other charge and relaxed. Each method relaxed both states at those spins, and followed each along the line through the minima, with closed shells kept unpolarised. Lower electronic states were searched for at both minima's structures, and not at the other points. The points take a looser SCF tolerance than the default, which moved a test's energy by under 0.2 meV. Where the carrier leaves its orbital on the defect, the difference of the two curves is extended as a straight line. Levels have Kumagai and Oba's correction (Phys. Rev. B 89, 195205), and count from that method's own band edges. Cross-sections follow Alkauskas, Yan and Van de Walle (Phys. Rev. B 90, 075202), on each method's anharmonic curves. All take HSE06's electron–phonon coupling with the bands within 26 meV of the edge, uncorrected for the cell's charge, and a point charge's Sommerfeld factor at HSE06's harmonic mean mass. That analysis is by our own code. There is no spin–orbit coupling, dispersion term, vibrational entropy or narrowing of the gap by vibrations.", "lab_check": {"result": "This kind missed most of the marks that were set before it was compared with measurements. Only its levels passed. The figures are HSE06's, mostly for Si, Ge and GaN, and no gate oxide or silicon nitride was checked.", "levels": "Passed in HSE06 and DD-r²SCAN, and missed in the other two. 55 of 57 were found, and missed by 0.13 eV on average (10% of the gap), and by up to 0.67. DD-r²SCAN's missed by 0.13, HISS's by 0.18 and r²SCAN's by 0.28. Differences within a host missed by 0.14 eV, which is 90% of their mean size, though those over 0.2 eV had the right sign in 93% of pairs. The only three in oxides (Ga₂O₃ and ZnO) were all about 0.4 eV too shallow (34 to 71% of their depth). HSE06's gaps of GaN and AlN are 8% too narrow, and the other hybrids' 5 to 16% too wide. Oxides' gaps may be further off.", "relaxation_energies": "Missed. 20 were too large by 0.17 eV on average (53% of the measured mean), as an offset and not a factor, and the other hybrids' were larger still. In GaN about 0.07 eV of that comes from how the measured ones are defined. Changes within a host were good to 28%, and those over 0.1 eV had the right sign in 96% of pairs. Ten phonon energies were 37% too low, largely as they leave out the ions beyond the cell.", "light": "Missed. All 16 energies were too low, by 0.45 eV on average (17%; DD-r²SCAN's missed by 12% and HISS's by 11%) and by up to 1.3 in ZnO, though changes over 0.2 eV within a host all had the right sign. Ten widths in GaN were within 11% on average, but their order was unreliable.", "cross_sections": "Missed badly. 30 of 44 got a value. The 16 that release under three times their relaxation energy were off by a median factor of 10, and by up to 10⁵. The other 14 were off by a median factor of about 6,000, and by up to 10¹⁰ or more, nearly all too low, as were all 7 at attractive centres.", "barriers": "Missed. The cross-sections' own had a value for only 11, which missed by 0.02 eV on average, or as much as their size. Of the 16 classical barriers on the curves, 8 were under 0.1 eV, and the rest were 0.12 to 2.3 eV. So a high barrier or a small cross-section here doesn't show that the real capture is slow."}, "known_error": "A random sample, of 69 levels of 25 defects, was repeated in HSE06 in a cell about twice as large, at one k-point. In gaps over 2 eV the levels moved by 0.3% of the gap on average, the relaxation energies by 1.5% of their mean and the barriers by 5% of theirs. In narrower gaps those were 1.3%, 7% and 27%, the last mostly in a few cases. Cross-sections typically moved under twofold, but at worst by over 10⁵ (in Ge). By the later, fuller set of those repeats, about one in nine distances between the minima, and one in seven Huang–Rhys factors, moved by 10% or more. Searching 26 crossings in all coordinates changed their barriers by about 20% of their mean, and lowered 5 by over 0.1 eV. In a small cell, VASP's HSE06 repeated 172 sums of the two relaxation energies to 0.3% of their mean in the wider gaps, and to 0.5% in the narrower. In one more it ended in another electronic state, and was 55% higher. A barrier that rests on an extended curve is rough. Searching 61 defects again, with three times the random moves, found a lower state at 7 of their 183 stable charges (4%).", "definitions": "Q is the mass-weighted distance along the straight line from the higher charge's minimum (x = 0) to the lower's (x = 1). A charge's relaxation energy is its energy at the other's structure above its own minimum. Its phonon energy is from the cell's curvature along Q about that minimum, and its Huang–Rhys factor counts the phonons in its relaxation. A barrier on the curves is the least classical energy at which the two states meet, with the carrier at its band's edge. Tunnelling or a crossing off the line can make a real activation energy far lower, and a repulsive centre's field adds to it. Marcus's is (released − λ)²/4λ, for the mean relaxation energy λ, where the two are within twofold. A capture is inverted if it releases more than the final charge's relaxation energy. Light's energies are vertical ones, between the level and that band's edge. They're given where they lie in the gap and both charges keep the carrier on the defect, and don't show that it glows. A width is at half height, for a Gaussian. It takes one vibration along the line for all those in the cell, and so is narrower than they would give wherever soft and stiff ones both take part. A cross-section is for direct capture by many phonons alone, into one final structure, and is the coefficient over √(3kT/m), with the density-of-states mass. It leaves out capture through excited or hydrogen-like states, other vibrations, Auger capture and light, so a real one can be far larger. The carrier is taken to be in its band, though many oxides trap holes by themselves. A host's atom between the sites, with an empty site beside it, has sometimes just swung aside by about 1 Å, with its bonds whole. A small v is a vacancy.", "notes_with_values_in_HSE06_unless_they_name_another_method": ["Some of these results are doubtful; see the notes after them."], "band_gap_eV": {"HSE06": 1.14, "DD-r²SCAN": 1.15, "HISS": 1.42, "r²SCAN": 0.77}, "level_above_valence_band_eV": {"HSE06": 0.96, "DD-r²SCAN": 0.94, "HISS": 1.18, "r²SCAN": 0.73}, "distance_between_the_minima_u½Å": {"HSE06": 1.63, "DD-r²SCAN": 1.59, "HISS": 1.65, "r²SCAN": 1.52}, "longest_move_of_an_atom_Å": {"HSE06": 0.13, "DD-r²SCAN": 0.13, "HISS": 0.14, "r²SCAN": 0.12}, "states": [{"charge": -1, "net_spin_μB": 1, "structure_in_HSE06": "One Al lies on a 4-fold site of Si, with 3 Si at 2.41 Å and 1 Ga at 2.61 Å. One Ga lies on a 4-fold site of Si, with 3 Si at 2.37 Å and 1 Al at 2.61 Å. Those two atoms are 2.61 Å apart.", "relaxation_energy_eV": {"HSE06": 0.2, "DD-r²SCAN": 0.19, "HISS": 0.23, "r²SCAN": 0.16}, "phonon_energy_meV": {"HSE06": 24, "DD-r²SCAN": 24, "HISS": 25, "r²SCAN": 24}, "Huang_Rhys_factor": {"HSE06": 8.2, "DD-r²SCAN": 7.8, "HISS": 9.1, "r²SCAN": 6.8}}, {"charge": -2, "net_spin_μB": 0, "structure_in_HSE06": "One Al lies on a 4-fold site of Si, with 3 Si at 2.41 Å and 1 Ga at 2.42 Å. One Ga lies on a 4-fold site of Si, with 3 Si at 2.37 Å and 1 Al at 2.42 Å. Those two atoms are 2.41 Å apart.", "relaxation_energy_eV": {"HSE06": 0.22, "DD-r²SCAN": 0.21, "HISS": 0.25, "r²SCAN": 0.18}, "phonon_energy_meV": {"HSE06": 28, "DD-r²SCAN": 28, "HISS": 30, "r²SCAN": 27}, "Huang_Rhys_factor": {"HSE06": 7.7, "DD-r²SCAN": 7.4, "HISS": 8.3, "r²SCAN": 6.6}}], "electron_capture": {"reaction": "Al_Si–Ga_Si(-1) + e⁻ → Al_Si–Ga_Si(-2)", "centre": "repulsive", "energy_released_eV": {"HSE06": 0.18, "DD-r²SCAN": 0.21, "HISS": 0.24, "r²SCAN": 0.04}, "barrier_on_the_curves_eV": {"HSE06": 0.0, "DD-r²SCAN": 0.0, "HISS": 0.0, "r²SCAN": 0.02}, "Marcus's_barrier_eV": {"HSE06": 0.0, "DD-r²SCAN": 0.0, "HISS": 0.0, "r²SCAN": 0.02}, "absorbed_light_that_frees_the_carrier_eV": {"HSE06": 0.38, "DD-r²SCAN": 0.4, "HISS": 0.47, "r²SCAN": 0.21}, "direct_multiphonon_cross_section_at_300_K_cm²": {"HSE06": 8.3e-18, "DD-r²SCAN": 9.9e-18, "HISS": 9.7e-18, "r²SCAN": 1.6e-18}, "its_range_among_the_hybrids_in_decades": 0.1, "in_HSE06": {"coupling_eV_per_u½Å": 0.004, "coupling_taken_at": "Al_Si–Ga_Si(-2)", "Sommerfeld_factor_at_300_K": 0.034, "coefficient_at_300_K_cm³_per_s": 1.7e-10, "cross_section_cm²": {"150 K": 4.2e-18, "450 K": 1e-17}, "its_activation_energy_near_300_K_eV": 0.02}}, "hole_capture": {"reaction": "Al_Si–Ga_Si(-2) + h⁺ → Al_Si–Ga_Si(-1)", "centre": "attractive", "energy_released_eV": {"HSE06": 0.96, "DD-r²SCAN": 0.94, "HISS": 1.18, "r²SCAN": 0.73}, "barrier_rests_on_an_extended_curve_in": "HSE06, DD-r²SCAN, HISS and r²SCAN", "barrier_on_the_curves_eV": {"HSE06": 1.52, "DD-r²SCAN": 1.69, "HISS": 1.92, "r²SCAN": 0.78}, "Marcus's_barrier_eV": {"HSE06": 0.69, "DD-r²SCAN": 0.69, "HISS": 0.92, "r²SCAN": 0.45}, "emitted_light_eV": {"HSE06": 0.76, "DD-r²SCAN": 0.75, "HISS": 0.95, "r²SCAN": 0.57}, "its_width_at_0_K_eV": {"HSE06": 0.16, "DD-r²SCAN": 0.16, "HISS": 0.18, "r²SCAN": 0.14}, "doubts_on_the_cross_section": "In HSE06 the capture releases over three times its relaxation energy, where one vibration gives far too little, and other routes usually take over. An attractive centre often captures much faster through its hydrogen-like states.", "direct_multiphonon_cross_section_at_300_K_cm²": {"HSE06": 1.9e-23, "DD-r²SCAN": 5.8e-24, "HISS": "under 1e-24", "r²SCAN": 1.3e-19}, "in_HSE06": {"coupling_eV_per_u½Å": 0.027, "coupling_taken_at": "Al_Si–Ga_Si(-1)", "Sommerfeld_factor_at_300_K": 14.0, "coefficient_at_300_K_cm³_per_s": 2.9e-16, "cross_section_cm²": {"150 K": "under 1e-24", "450 K": 5.9e-22}, "its_activation_energy_near_300_K_eV": 0.21}}, "agreement_between_methods": {"the_level_lies": {"in the gap's upper half": "HSE06, DD-r²SCAN, HISS and r²SCAN"}, "the_lower_barrier_on_the_curves_is": {"the electron's": "HSE06, DD-r²SCAN, HISS and r²SCAN"}, "the_electron's_capture_is": {"not inverted": "HSE06, DD-r²SCAN, HISS and r²SCAN"}, "the_hole's_capture_is": {"inverted": "HSE06, DD-r²SCAN, HISS and r²SCAN"}, "range_of_λ_among_the_hybrids_as_percent_of_its_mean": 19}, "atoms_in_HSE06": {"orbital_that_takes_the_carrier": "By Löwdin's projections at x = 0.5 and one k-point, which can make like atoms differ, it has 28% on Ga1 (mostly p) and 23% on Al1 (mostly p), and 7% on the half of the atoms that is furthest from the defect.", "bonds_and_near_distances_that_change_most_Å_from_-1_to_-2": ["Al1–Ga1 2.610 → 2.415", "Si7–Si1 2.356 → 2.335", "Si8–Si2 2.356 → 2.335", "Si3–Si9 2.356 → 2.335", "Si10–Si6 2.354 → 2.334", "Si11–Si5 2.354 → 2.334"], "columns": "atom | place at x = 0, in Å from the defect's middle | move to x = 1, in Å | moments at x = 0 and 1, in μB", "nearest_atoms": ["Al1 | -0.75 0.75 0.75 | 0.04 -0.04 -0.04 | 0.21 0.00", "Ga1 | 0.75 -0.75 -0.75 | -0.08 0.08 0.08 | 0.26 0.00", "Si1 | -0.78 -2.04 -2.04 | 0.07 0.00 0.00 | 0.04 0.00", "Si2 | 2.04 0.78 -2.04 | 0.00 -0.07 0.00 | 0.04 0.00", "Si3 | 2.04 -2.04 0.78 | 0.00 0.00 -0.06 | 0.04 0.00", "Si4 | 0.72 2.10 2.10 | -0.05 0.01 0.01 | 0.03 0.00", "Si5 | -2.10 -0.72 2.10 | -0.01 0.05 0.01 | 0.03 0.00", "Si6 | -2.10 2.10 -0.72 | -0.01 0.01 0.05 | 0.03 0.00", "Si7 | 0.62 -3.37 -3.37 | 0.00 -0.01 -0.01 | 0.03 0.00", "Si8 | 3.37 -0.62 -3.37 | 0.01 0.00 -0.01 | 0.03 0.00", "Si9 | 3.37 -3.37 -0.62 | 0.01 -0.01 0.00 | 0.03 0.00", "Si10 | -3.43 3.43 0.68 | -0.02 0.02 0.00 | 0.02 0.00", "Si11 | -3.43 0.69 3.43 | -0.02 0.00 0.02 | 0.02 0.00"]}, "curves_in_HSE06": {"columns": "x | Q in u½Å | the cell's energy in eV above its own minimum, of Al_Si–Ga_Si(-1) | of Al_Si–Ga_Si(-2). Brackets mark a point that the curve leaves out, as one charge's electrons are changing their state there or before it, and a dash one that wasn't obtained.", "points": ["-4.49 | -7.34 | 2.547 | –", "-3.04 | -4.97 | 1.346 | –", "-1.90 | -3.10 | 0.574 | (1.325)", "-0.87 | -1.41 | 0.128 | 0.662", "0.00 | 0.00 | 0.000 | 0.215", "0.25 | 0.41 | 0.012 | 0.125", "0.50 | 0.82 | 0.047 | 0.058", "0.75 | 1.22 | 0.108 | 0.015", "1.00 | 1.63 | 0.196 | 0.000", "1.77 | 2.89 | 0.662 | 0.167", "2.43 | 3.97 | (1.215) | 0.641", "3.03 | 4.95 | – | 1.443", "3.61 | 5.90 | – | 2.649"]}, "host_crystal": {"primitive_cell_Å": ["0.0000 2.7221 -2.7221", "-2.7221 -2.7221 0.0000", "0.0000 2.7221 2.7221"], "supercell_matrix": [[-3, -6, -3], [-3, 0, 3], [-3, 0, -3]], "nearest_image_Å": 16.3, "means_over_directions_in_HSE06": {"optical_permittivity": 11.22, "static_permittivity": 11.2}, "masses_of_one_band_and_valley_in_HSE06": {"electron": {"density_of_states": 0.32, "harmonic_mean": 0.26}, "hole": {"density_of_states": 0.57, "harmonic_mean": 0.22}}}, "notes_on_the_results": {"notes_with_values_in_HSE06_unless_they_name_another_method": ["In the search for starts this pair at -2 lay above its separated parts at every Fermi level, so there it isn't bound, and would last only while they can't move."]}, "run_times": ["HSE06 relaxation and search for lower electronic states in our DFT code, 3 runs (216 atoms): 31 to 35 s each on one H100.", "HSE06 in our DFT code: both charges' relaxations, the points of both curves, and the searches for lower electronic states (216 atoms): 288 s on one H100.", "HSE06 relaxation of the perfect supercell, and band edges in the primitive cell, in our DFT code (216 atoms): 23 s on one H200.", "HSE06 electron–phonon couplings with the band edges in our DFT code (216 atoms): 230 s on one H100.", "DD-r²SCAN in our DFT code: both charges' relaxations, the points of both curves, and the searches for lower electronic states (216 atoms): 433 s on one H100.", "DD-r²SCAN relaxation of the perfect supercell, and band edges in the primitive cell, in our DFT code (216 atoms): 19 s on one H200.", "HISS in our DFT code: both charges' relaxations, the points of both curves, and the searches for lower electronic states (216 atoms): 283 s on one H100.", "HISS relaxation of the perfect supercell, and band edges in the primitive cell, in our DFT code (216 atoms): 29 s on one H100.", "r²SCAN in our DFT code: both charges' relaxations, the points of both curves, and the searches for lower electronic states (216 atoms): 2,768 s on 32 vCPUs (Intel Xeon 6975P-C).", "r²SCAN relaxation of the perfect supercell, and band edges in the primitive cell, in our DFT code (216 atoms): 34 s on 32 vCPUs (AMD EPYC)."]}